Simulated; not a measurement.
{"material": "amorphous Hf₀.₉La₀.₁O₁.₉₅ on Si", "family": "amorphous insulators on silicon, germanium and other cubic channels", "design": {"channel": "Si", "host": "Hf", "guest": "La", "share": 0.1, "nitrogen": 0}, "what": "one cell of amorphous Hf₀.₉La₀.₁O₁.₉₅", "formula": "Hf32La4O70", "method": "Quenched from the melt with the learned potential PET-MAD, which also gave the vibrations, and relaxed with its cell in r²SCAN (our DFT code). The gap with vibrations is from one snapshot, so its difference from the gap at rest is noisy. A gap is at Γ. It passes over one filled level for every 20 anions, and up to as many empty ones that are spread over fewer than ten atoms. The optical permittivity is from r²SCAN in VASP.", "check_against_measurements": {"summary": "This method failed its check, against internal photoemission from one group on 12 channels and photoemission from seven groups on silicon. Between channels, a change in the insulator's conduction edge over the channel's valence edge was 0.68 eV off (root mean square), where 0.5 was allowed and predicting no change gives 0.70. A change of insulator was 0.69 eV off for electrons, against 0.64, and 0.87 for holes, against 0.92. Without silica, both were about twice as far off as predicting no change. Against internal photoemission, the conduction edges of insulators other than silica lay 0.5 eV too low on silicon, on average, and 0.5 eV too high on germanium. Barriers for holes were 0.7 eV too high on average, and Al₂O₃'s and HfO₂'s on silicon 0.9 to 2.3 eV too high. Nine of the alloy channels weren't compared, SiGe among them. The channel's gap, which the barrier for electrons subtracts, is unchecked, as are the density, the permittivity and the bonds.", "properties": {}}, "caveats": ["By our own rule, a cell is partly crystallised if its cations' strongest Bragg peak is over half a perfect crystal's. Glassy ones have 0.15 to 0.4 of it, and some lie between.", "The hybrid's gaps of these glasses can miss those of real films by about 2 eV either way. Silica's is 9.9 eV against a measured 8.9 (Afanas'ev and Stesmans, 2000)."], "quench_ps": 13.8, "partly_crystallised": false, "density_g_cm3": 8.767, "optical_permittivity_zz": 4.147, "gap_ev": {"r2scan": 4.415, "hse06": 5.508, "dielectric_dependent_pbe0": 6.188, "dielectric_dependent_pbe0_with_vibrations": 5.973}, "cations": {"Hf": {"anions_around": 6.562, "median_bond_angstrom": 2.102}, "La": {"anions_around": 7.75, "median_bond_angstrom": 2.48}}, "largest_force_left_ev_angstrom": 0.039, "structure_from_learned_potential": {"lattice_angstrom": [[11.188, 0.0, 0.0], [0.0, 11.188, 0.0], [0.0, 0.0, 11.188]], "sites_fractional": [["O", 0.4635, 0.0075, 0.8959], ["La", 0.5843, 0.8872, 0.0959], ["O", 0.1423, 0.5525, 0.3804], ["O", 0.0381, 0.3747, 0.5643], ["Hf", 0.3337, 0.5795, 0.3108], ["Hf", 0.9152, 0.8908, 0.3517], ["Hf", 0.7998, 0.3626, 0.2128], ["Hf", 0.7044, 0.0883, 0.4259], ["Hf", 0.1354, 0.5291, 0.5751], ["Hf", 0.8634, 0.4254, 0.5232], ["O", 0.524, 0.6864, 0.9744], ["O", 0.2321, 0.262, 0.7266], ["O", 0.3809, 0.4954, 0.9851], ["O", 0.7695, 0.7219, 0.6935], ["O", 0.1354, 0.0187, 0.2554], ["O", 0.3666, 0.8881, 0.5743], ["O", 0.7377, 0.7413, 0.1447], ["Hf", 0.953, 0.7351, 0.6761], ["O", 0.1839, 0.2364, 0.1602], ["O", 0.0147, 0.5002, 0.1517], ["O", 0.528, 0.6038, 0.7238], ["O", 0.1865, 0.3727, 0.9538], ["O", 0.582, 0.8559, 0.7306], ["Hf", 0.1563, 0.231, 0.5639], ["O", 0.0345, 0.9124, 0.7216], ["O", 0.9819, 0.7267, 0.8534], ["O", 0.8783, 0.9347, 0.182], ["O", 0.3415, 0.9738, 0.3345], ["O", 0.707, 0.2251, 0.2791], ["O", 0.129, 0.2446, 0.3825], ["O", 0.1412, 0.1244, 0.9262], ["O", 0.2703, 0.3991, 0.542], ["Hf", 0.5764, 0.4954, 0.0468], ["Hf", 0.084, 0.3662, 0.255], ["Hf", 0.1956, 0.8937, 0.6153], ["O", 0.1786, 0.5185, 0.7455], ["O", 0.7265, 0.5329, 0.455], ["O", 0.5741, 0.2068, 0.4843], ["O", 0.22, 0.6773, 0.1785], ["Hf", 0.942, 0.0402, 0.6038], ["O", 0.3827, 0.8418, 0.1102], ["Hf", 0.0364, 0.6471, 0.2562], ["O", 0.1893, 0.9335, 0.0445], ["O", 0.8998, 0.0599, 0.422], ["O", 0.4062, 0.2639, 0.3021], ["O", 0.5062, 0.3379, 0.11], ["O", 0.0121, 0.1795, 0.6895], ["Hf", 0.6974, 0.6689, 0.3034], ["Hf", 0.2623, 0.1378, 0.3078], ["O", 0.7241, 0.2231, 0.8145], ["La", 0.0711, 0.5551, 0.9496], ["Hf", 0.8658, 0.8165, 0.039], ["Hf", 0.7711, 0.3948, 0.865], ["O", 0.6834, 0.5136, 0.2075], ["O", 0.9481, 0.2725, 0.1694], ["Hf", 0.236, 0.8631, 0.2335], ["Hf", 0.4754, 0.875, 0.4056], ["O", 0.451, 0.5844, 0.1774], ["Hf", 0.7028, 0.8563, 0.5822], ["O", 0.7361, 0.8977, 0.401], ["O", 0.2536, 0.4411, 0.2138], ["Hf", 0.559, 0.1914, 0.9024], ["La", 0.3662, 0.4265, 0.7822], ["O", 0.5691, 0.378, 0.8855], ["O", 0.3722, 0.111, 0.135], ["O", 0.8778, 0.7034, 0.3318], ["Hf", 0.543, 0.1796, 0.2033], ["Hf", 0.4602, 0.9767, 0.7069], ["O", 0.5235, 0.1476, 0.7233], ["O", 0.7955, 0.2552, 0.5235], ["Hf", 0.4225, 0.315, 0.475], ["O", 0.9536, 0.5751, 0.5964], ["O", 0.0825, 0.8113, 0.3289], ["Hf", 0.3527, 0.678, 0.0409], ["Hf", 0.3202, 0.3379, 0.0792], ["O", 0.5721, 0.0289, 0.2998], ["Hf", 0.0945, 0.2667, 0.8354], ["Hf", 0.5826, 0.5524, 0.5628], ["Hf", 0.1111, 0.8644, 0.8918], ["O", 0.6135, 0.1114, 0.0531], ["O", 0.2188, 0.7156, 0.9248], ["O", 0.7433, 0.3651, 0.0424], ["O", 0.9509, 0.3824, 0.8656], ["Hf", 0.3099, 0.0568, 0.9739], ["O", 0.7405, 0.4258, 0.6759], ["O", 0.9154, 0.4182, 0.3486], ["Hf", 0.6588, 0.2564, 0.6428], ["O", 0.1205, 0.0358, 0.5365], ["O", 0.5182, 0.38, 0.6206], ["O", 0.56, 0.7824, 0.2784], ["O", 0.2637, 0.9401, 0.7822], ["Hf", 0.6402, 0.705, 0.8327], ["O", 0.5934, 0.7282, 0.4988], ["O", 0.7591, 0.0409, 0.6138], ["O", 0.7222, 0.8348, 0.9308], ["O", 0.8999, 0.8566, 0.5496], ["O", 0.457, 0.5074, 0.4324], ["O", 0.3779, 0.2284, 0.929], ["O", 0.3167, 0.1696, 0.4942], ["La", 0.0156, 0.0876, 0.1051], ["O", 0.0046, 0.7202, 0.09], ["O", 0.1314, 0.7261, 0.6035], ["O", 0.5647, 0.9761, 0.5336], ["O", 0.7179, 0.5623, 0.9172], ["O", 0.3347, 0.7517, 0.3654], ["O", 0.9639, 0.9449, 0.9581]]}, "structure_after_r2scan": {"lattice_angstrom": [[11.152, 0.071, 0.011], [0.071, 11.179, -0.013], [0.011, -0.013, 11.223]], "sites_fractional": [["O", 0.4622, 0.0065, 0.8953], ["La", 0.5827, 0.8876, 0.0985], ["O", 0.1436, 0.5541, 0.3813], ["O", 0.0383, 0.3751, 0.5651], ["Hf", 0.334, 0.5785, 0.3107], ["Hf", 0.9137, 0.8895, 0.3519], ["Hf", 0.7997, 0.3624, 0.2126], ["Hf", 0.7029, 0.0877, 0.423], ["Hf", 0.1346, 0.5296, 0.5742], ["Hf", 0.8641, 0.4254, 0.523], ["O", 0.5235, 0.6863, 0.975], ["O", 0.2324, 0.261, 0.7257], ["O", 0.3796, 0.4965, 0.984], ["O", 0.7693, 0.7236, 0.6951], ["O", 0.1382, 0.0207, 0.2558], ["O", 0.3657, 0.8851, 0.5751], ["O", 0.7392, 0.7426, 0.1467], ["Hf", 0.9519, 0.736, 0.6758], ["O", 0.1871, 0.2358, 0.1584], ["O", 0.0159, 0.5006, 0.1525], ["O", 0.5277, 0.6049, 0.7241], ["O", 0.1863, 0.3736, 0.9508], ["O", 0.5805, 0.857, 0.7315], ["Hf", 0.1564, 0.2302, 0.5638], ["O", 0.0325, 0.9131, 0.7205], ["O", 0.9808, 0.7284, 0.853], ["O", 0.8776, 0.9355, 0.1828], ["O", 0.3435, 0.9729, 0.3347], ["O", 0.7066, 0.2267, 0.2788], ["O", 0.1318, 0.2467, 0.3826], ["O", 0.1408, 0.1241, 0.926], ["O", 0.2708, 0.3994, 0.5432], ["Hf", 0.5772, 0.4951, 0.047], ["Hf", 0.084, 0.3642, 0.2537], ["Hf", 0.1946, 0.8922, 0.6149], ["O", 0.1785, 0.5209, 0.7443], ["O", 0.7266, 0.5338, 0.455], ["O", 0.5759, 0.2067, 0.4854], ["O", 0.2207, 0.6773, 0.1792], ["Hf", 0.9401, 0.0414, 0.6034], ["O", 0.3807, 0.8419, 0.1098], ["Hf", 0.0385, 0.6477, 0.2556], ["O", 0.1875, 0.9345, 0.0444], ["O", 0.898, 0.0586, 0.4215], ["O", 0.4086, 0.2629, 0.3036], ["O", 0.5058, 0.3383, 0.1092], ["O", 0.0121, 0.1793, 0.6894], ["Hf", 0.6984, 0.6688, 0.3034], ["Hf", 0.2657, 0.1376, 0.3081], ["O", 0.7259, 0.2225, 0.8154], ["La", 0.0688, 0.5556, 0.9485], ["Hf", 0.8658, 0.8178, 0.039], ["Hf", 0.7708, 0.3945, 0.864], ["O", 0.6844, 0.5146, 0.207], ["O", 0.9489, 0.2731, 0.1665], ["Hf", 0.237, 0.8643, 0.2343], ["Hf", 0.4742, 0.8717, 0.4087], ["O", 0.4509, 0.5835, 0.1771], ["Hf", 0.7011, 0.8573, 0.583], ["O", 0.7341, 0.8954, 0.402], ["O", 0.2536, 0.4411, 0.2137], ["Hf", 0.5599, 0.1905, 0.9014], ["La", 0.3653, 0.4273, 0.7806], ["O", 0.5696, 0.3773, 0.8859], ["O", 0.3765, 0.1058, 0.1373], ["O", 0.8791, 0.7022, 0.3323], ["Hf", 0.5444, 0.1802, 0.2014], ["Hf", 0.4579, 0.9776, 0.7064], ["O", 0.5247, 0.1467, 0.724], ["O", 0.7983, 0.2555, 0.5233], ["Hf", 0.4233, 0.3146, 0.4761], ["O", 0.9523, 0.5762, 0.596], ["O", 0.082, 0.8127, 0.3271], ["Hf", 0.3522, 0.6782, 0.0412], ["Hf", 0.3193, 0.3416, 0.0766], ["O", 0.5744, 0.0298, 0.2982], ["Hf", 0.095, 0.2656, 0.8348], ["Hf", 0.5826, 0.5513, 0.5641], ["Hf", 0.1114, 0.8656, 0.8912], ["O", 0.6155, 0.1107, 0.0515], ["O", 0.218, 0.7157, 0.9262], ["O", 0.7432, 0.3668, 0.042], ["O", 0.9508, 0.3842, 0.8644], ["Hf", 0.311, 0.0568, 0.9774], ["O", 0.7402, 0.4253, 0.6754], ["O", 0.9151, 0.4159, 0.3481], ["Hf", 0.6623, 0.2533, 0.643], ["O", 0.1198, 0.0357, 0.5359], ["O", 0.5191, 0.3791, 0.6212], ["O", 0.5585, 0.7802, 0.2798], ["O", 0.2616, 0.938, 0.7806], ["Hf", 0.639, 0.7062, 0.8335], ["O", 0.5921, 0.7286, 0.5022], ["O", 0.7562, 0.0442, 0.6132], ["O", 0.7201, 0.835, 0.9328], ["O", 0.8985, 0.8577, 0.5501], ["O", 0.4567, 0.5071, 0.4335], ["O", 0.3782, 0.2274, 0.9319], ["O", 0.3186, 0.1688, 0.495], ["La", 0.0165, 0.0859, 0.105], ["O", 0.0044, 0.7201, 0.0893], ["O", 0.131, 0.7256, 0.602], ["O", 0.5617, 0.976, 0.5341], ["O", 0.7184, 0.5626, 0.9156], ["O", 0.3339, 0.7506, 0.3659], ["O", 0.9626, 0.946, 0.9576]]}, "run_times": ["r²SCAN and HSE06 on the channel's crystal in our DFT code (8 atoms): 26 s on 16 vCPUs (Intel Xeon).", "melt, quench and vibrations of the glass with PET-MAD, 6 runs (106 atoms): 1,339 to 1,938 s each on 4 vCPUs (AMD EPYC).", "r²SCAN relaxation of the glass in our DFT code, 6 runs (106 atoms): 173 to 441 s each on 16 vCPUs (AMD EPYC, Intel Xeon).", "levels of the glass in our DFT code, once with HSE06 and twice with dielectric-dependent PBE0, 6 runs (106 atoms): 516 to 2,639 s each on 16 vCPUs (AMD EPYC, Intel Xeon).", "melt and quench of the insulator on the channel with PET-MAD, 10 runs (213 atoms): 608 to 1,658 s each on 16 vCPUs (AMD EPYC, Intel Xeon).", "r²SCAN relaxation of the stack in our DFT code, 10 runs (213 atoms): 136 to 218 s each on 16 vCPUs (AMD EPYC)."]}